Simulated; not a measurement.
{"material": "amorphous Er₂Mg₂O₅ on GaN", "family": "amorphous insulators on GaN and silicon carbide", "design": {"channel": "GaN", "host": "Mg", "guest": "Er", "share": 0.5, "nitrogen": 0}, "what": "one cell of amorphous Er₂Mg₂O₅", "formula": "Er24Mg24O60", "method": "Quenched from the melt with the learned potential PET-MAD, which also gave the vibrations, and relaxed with its cell in r²SCAN (our DFT code). The gap with vibrations is from one snapshot, so its difference from the gap at rest is noisy. A gap is at Γ. It passes over one filled level for every 20 anions, and up to as many empty ones that are spread over fewer than ten atoms. The optical permittivity is from r²SCAN in VASP.", "check_against_measurements": {"summary": "Barriers for holes were compared with 18 photoemission values from three groups, mostly of simple oxides on GaN. A change of insulator within one group's values was 0.63 eV off, against 1.03 eV for predicting no change, but among the metal oxides alone it was hardly better than predicting no change. Barriers for electrons failed the same check (1.6 eV off, no better than no change), and oxynitrides, the interface's own dipole and the other properties are unchecked.", "properties": {"barrier for holes": {"bar": "missed, with an error in a change of 0.63 eV, where 0.5 was allowed and predicting no change gives 1.03", "least_change_taken_as_resolved": "0.65 eV"}}, "failed": {"barrier for electrons": "an error in a change of 1.63 eV, against a bar of 0.50 and 1.60 for predicting no change"}}, "known_limit": "Against 12 measured cases on GaN and SiC, ten of this method's conduction edges were within about 0.8 eV, as often high as low. MgO's was about 3 eV too low, and that of an oxide of Al and Ti 1.5 eV too high. So a change in the barrier for electrons between insulators was no better than predicting none. Where our DFT code holds a lanthanide's 4f shell in the core, it uses pslibrary's PAW files with an added f projector. That projector was set by agreement with VASP, so a repeat in VASP isn't wholly independent.", "caveats": ["The learned potential treated Er as Y. DFT has Er with its 4f shell in the core, so the edges leave out any 4f levels.", "By our own rule, a cell is partly crystallised if its cations' strongest Bragg peak is over half a perfect crystal's. Glassy ones have 0.15 to 0.4 of it, and some lie between.", "The hybrid's gaps of these glasses can miss those of real films by about 2 eV either way. Silica's is 9.9 eV against a measured 8.9 (Afanas'ev and Stesmans, 2000), and MgO's barriers on GaN are 2.3 eV for holes and 0.1 for electrons, against a measured 1.2 and 2.8 (Supardan and colleagues, 2019)."], "quench_ps": 13.8, "partly_crystallised": false, "density_g_cm3": 6.625, "optical_permittivity_zz": 3.476, "gap_ev": {"r2scan": 3.815, "hse06": 4.768, "dielectric_dependent_pbe0": 5.846, "dielectric_dependent_pbe0_with_vibrations": 5.625}, "cations": {"Er": {"anions_around": 6.292, "median_bond_angstrom": 2.273}, "Mg": {"anions_around": 4.667, "median_bond_angstrom": 2.027}}, "largest_force_left_ev_angstrom": 0.021, "structure_from_learned_potential": {"lattice_angstrom": [[11.299, 0.0, 0.0], [0.0, 11.299, 0.0], [0.0, 0.0, 11.299]], "sites_fractional": [["Mg", 0.793, 0.2838, 0.7125], ["O", 0.0044, 0.0842, 0.0269], ["O", 0.2756, 0.5673, 0.8741], ["Mg", 0.7086, 0.8087, 0.6201], ["Er", 0.5295, 0.6241, 0.4032], ["Mg", 0.3101, 0.3416, 0.4396], ["O", 0.7307, 0.4402, 0.6769], ["Er", 0.5705, 0.838, 0.8773], ["Er", 0.5611, 0.3551, 0.5796], ["O", 0.5386, 0.9792, 0.2606], ["Er", 0.343, 0.2247, 0.0918], ["O", 0.9256, 0.2694, 0.3398], ["Mg", 0.5443, 0.5036, 0.0767], ["Er", 0.0271, 0.6907, 0.1713], ["Er", 0.262, 0.7637, 0.9998], ["Er", 0.5846, 0.2333, 0.9203], ["Mg", 0.8216, 0.3455, 0.4605], ["Mg", 0.7401, 0.1138, 0.4509], ["Er", 0.3079, 0.3689, 0.7956], ["O", 0.9487, 0.9043, 0.7941], ["O", 0.6457, 0.4191, 0.9419], ["O", 0.1538, 0.2518, 0.4735], ["O", 0.6722, 0.946, 0.7376], ["Mg", 0.2442, 0.4835, 0.0221], ["O", 0.9703, 0.4478, 0.5129], ["O", 0.4588, 0.4475, 0.436], ["Er", 0.2456, 0.1179, 0.5947], ["O", 0.8523, 0.1981, 0.5649], ["O", 0.818, 0.7078, 0.4899], ["O", 0.3952, 0.0041, 0.6918], ["O", 0.6819, 0.446, 0.1895], ["O", 0.2029, 0.6162, 0.1202], ["O", 0.0437, 0.0009, 0.3417], ["O", 0.1744, 0.0185, 0.8468], ["Mg", 0.7659, 0.7821, 0.1147], ["O", 0.6934, 0.4887, 0.4373], ["Mg", 0.0102, 0.1475, 0.4427], ["O", 0.0371, 0.7221, 0.599], ["O", 0.2073, 0.4963, 0.6513], ["Er", 0.1221, 0.8702, 0.7111], ["O", 0.6273, 0.8788, 0.0642], ["Mg", 0.348, 0.0385, 0.854], ["O", 0.9635, 0.5581, 0.8003], ["Mg", 0.2953, 0.6748, 0.2625], ["Er", 0.2171, 0.9273, 0.2862], ["Mg", 0.3652, 0.6166, 0.7288], ["O", 0.8575, 0.6421, 0.0542], ["Mg", 0.4292, 0.9647, 0.1168], ["O", 0.1679, 0.2571, 0.7193], ["Er", 0.966, 0.8405, 0.4523], ["O", 0.2181, 0.4745, 0.3553], ["O", 0.3082, 0.0686, 0.2009], ["Er", 0.8124, 0.4566, 0.0487], ["O", 0.6309, 0.2126, 0.7278], ["O", 0.7202, 0.175, 0.0539], ["Mg", 0.6439, 0.0456, 0.1348], ["O", 0.656, 0.2587, 0.4184], ["O", 0.1993, 0.3248, 0.969], ["O", 0.0583, 0.0111, 0.5881], ["O", 0.8913, 0.8669, 0.0285], ["O", 0.3973, 0.8991, 0.9447], ["O", 0.6537, 0.7201, 0.2593], ["Er", 0.0887, 0.1933, 0.8853], ["O", 0.8794, 0.8038, 0.2679], ["O", 0.4001, 0.2315, 0.5485], ["O", 0.8979, 0.1915, 0.8139], ["Mg", 0.0441, 0.406, 0.3447], ["O", 0.4656, 0.4647, 0.7201], ["Er", 0.9013, 0.7302, 0.8787], ["Er", 0.8737, 0.5765, 0.6264], ["Er", 0.6173, 0.5591, 0.803], ["Mg", 0.5611, 0.0654, 0.6615], ["O", 0.5629, 0.6559, 0.983], ["O", 0.3949, 0.4135, 0.0766], ["Er", 0.8628, 0.0323, 0.687], ["Mg", 0.0442, 0.9311, 0.9547], ["O", 0.3601, 0.8114, 0.1724], ["Er", 0.9394, 0.9819, 0.1812], ["O", 0.9578, 0.5289, 0.2533], ["Er", 0.4514, 0.1096, 0.3716], ["O", 0.3548, 0.7056, 0.4309], ["O", 0.5853, 0.032, 0.4931], ["O", 0.7539, 0.6966, 0.7528], ["Er", 0.188, 0.6291, 0.5014], ["Mg", 0.5237, 0.7401, 0.1415], ["O", 0.7767, 0.0601, 0.268], ["Er", 0.4127, 0.8469, 0.5692], ["O", 0.2669, 0.7433, 0.6572], ["O", 0.1228, 0.8662, 0.1093], ["Mg", 0.3617, 0.4491, 0.2499], ["O", 0.3142, 0.9864, 0.4541], ["O", 0.1058, 0.7574, 0.8794], ["Mg", 0.8663, 0.1737, 0.98], ["O", 0.4087, 0.2847, 0.2811], ["Mg", 0.588, 0.3771, 0.3202], ["O", 0.9149, 0.3089, 0.0721], ["O", 0.5033, 0.7196, 0.7363], ["O", 0.3924, 0.2105, 0.8714], ["Er", 0.7974, 0.6013, 0.3243], ["Mg", 0.0981, 0.3647, 0.6004], ["Er", 0.6753, 0.8901, 0.3653], ["O", 0.1276, 0.7448, 0.343], ["O", 0.4967, 0.1158, 0.0543], ["O", 0.5825, 0.7841, 0.5017], ["Mg", 0.8204, 0.2356, 0.2075], ["O", 0.8097, 0.9472, 0.5142], ["O", 0.4536, 0.5917, 0.2232], ["Mg", 0.128, 0.6022, 0.7811]]}, "structure_after_r2scan": {"lattice_angstrom": [[11.266, 0.164, 0.198], [0.164, 11.279, -0.24], [0.198, -0.24, 10.974]], "sites_fractional": [["Mg", 0.7836, 0.2837, 0.7134], ["O", 0.9927, 0.0924, 0.0416], ["O", 0.2747, 0.5566, 0.875], ["Mg", 0.7099, 0.8151, 0.6195], ["Er", 0.5405, 0.6258, 0.4064], ["Mg", 0.2967, 0.3389, 0.4498], ["O", 0.7357, 0.4386, 0.6569], ["Er", 0.5672, 0.8273, 0.8722], ["Er", 0.5502, 0.3325, 0.578], ["O", 0.5309, 0.9787, 0.2629], ["Er", 0.3394, 0.2154, 0.1001], ["O", 0.9305, 0.2844, 0.3209], ["Mg", 0.5732, 0.4981, 0.0736], ["Er", 0.037, 0.6924, 0.1699], ["Er", 0.2615, 0.7598, 0.9979], ["Er", 0.5717, 0.2462, 0.9329], ["Mg", 0.825, 0.3572, 0.4681], ["Mg", 0.7408, 0.1201, 0.4471], ["Er", 0.3086, 0.3516, 0.7864], ["O", 0.941, 0.9069, 0.7963], ["O", 0.6683, 0.4197, 0.921], ["O", 0.1483, 0.2451, 0.48], ["O", 0.6524, 0.9421, 0.7439], ["Mg", 0.2785, 0.4785, 0.0289], ["O", 0.9749, 0.4499, 0.5172], ["O", 0.4776, 0.4402, 0.4259], ["Er", 0.2268, 0.1095, 0.6059], ["O", 0.8641, 0.1989, 0.5558], ["O", 0.8204, 0.7119, 0.488], ["O", 0.3805, 0.0022, 0.6873], ["O", 0.7219, 0.4465, 0.174], ["O", 0.2146, 0.6163, 0.1195], ["O", 0.0385, 0.0039, 0.3472], ["O", 0.1636, 0.0222, 0.85], ["Mg", 0.7641, 0.7929, 0.1207], ["O", 0.7097, 0.5104, 0.4235], ["Mg", 0.0054, 0.1637, 0.4274], ["O", 0.0282, 0.7167, 0.607], ["O", 0.2055, 0.4884, 0.6479], ["Er", 0.1167, 0.8625, 0.7188], ["O", 0.6195, 0.8744, 0.0592], ["Mg", 0.3386, 0.0338, 0.8575], ["O", 0.9493, 0.5494, 0.8165], ["Mg", 0.303, 0.6678, 0.2651], ["Er", 0.2113, 0.9244, 0.2849], ["Mg", 0.3591, 0.6011, 0.7228], ["O", 0.8623, 0.6483, 0.0615], ["Mg", 0.4343, 0.9566, 0.1116], ["O", 0.1513, 0.2582, 0.7345], ["Er", 0.9644, 0.8383, 0.4535], ["O", 0.2256, 0.4754, 0.3599], ["O", 0.3015, 0.0575, 0.1946], ["Er", 0.8431, 0.4742, 0.9773], ["O", 0.6242, 0.215, 0.7311], ["O", 0.7155, 0.1936, 0.0684], ["Mg", 0.6419, 0.0536, 0.1396], ["O", 0.6735, 0.2743, 0.4235], ["O", 0.2103, 0.3254, 0.9867], ["O", 0.0581, 0.9962, 0.5948], ["O", 0.8811, 0.8806, 0.0302], ["O", 0.3907, 0.8912, 0.939], ["O", 0.6539, 0.7272, 0.2591], ["Er", 0.0757, 0.2148, 0.9129], ["O", 0.8867, 0.8055, 0.269], ["O", 0.3783, 0.242, 0.5736], ["O", 0.8923, 0.1896, 0.8082], ["Mg", 0.0521, 0.4136, 0.345], ["O", 0.4651, 0.4528, 0.7207], ["Er", 0.8948, 0.7451, 0.8813], ["Er", 0.8698, 0.5846, 0.6202], ["Er", 0.6126, 0.5545, 0.7901], ["Mg", 0.551, 0.0639, 0.6707], ["O", 0.5635, 0.6458, 0.9753], ["O", 0.4364, 0.3871, 0.0711], ["Er", 0.8792, 0.0382, 0.6785], ["Mg", 0.0423, 0.9398, 0.9611], ["O", 0.36, 0.8043, 0.1713], ["Er", 0.9315, 0.9873, 0.1921], ["O", 0.9814, 0.5412, 0.2602], ["Er", 0.4306, 0.1004, 0.3751], ["O", 0.3574, 0.6928, 0.438], ["O", 0.5792, 0.0577, 0.4928], ["O", 0.747, 0.6993, 0.7582], ["Er", 0.1846, 0.6255, 0.5035], ["Mg", 0.5256, 0.7336, 0.1388], ["O", 0.764, 0.0423, 0.2742], ["Er", 0.4014, 0.8362, 0.5779], ["O", 0.2589, 0.7342, 0.6634], ["O", 0.121, 0.8659, 0.1095], ["Mg", 0.3879, 0.4363, 0.2671], ["O", 0.3049, 0.9803, 0.4555], ["O", 0.0957, 0.7513, 0.8855], ["Mg", 0.8509, 0.1582, 0.9721], ["O", 0.3755, 0.2675, 0.2908], ["Mg", 0.6285, 0.394, 0.3204], ["O", 0.9302, 0.3202, 0.0221], ["O", 0.4941, 0.7064, 0.728], ["O", 0.3923, 0.2019, 0.8689], ["Er", 0.808, 0.6087, 0.3005], ["Mg", 0.0879, 0.3613, 0.6112], ["Er", 0.6657, 0.8988, 0.3712], ["O", 0.1316, 0.7478, 0.348], ["O", 0.4979, 0.1115, 0.0527], ["O", 0.5765, 0.7935, 0.5057], ["Mg", 0.8344, 0.2981, 0.1762], ["O", 0.8038, 0.9497, 0.518], ["O", 0.4689, 0.5817, 0.2223], ["Mg", 0.121, 0.5903, 0.7928]]}, "run_times": ["r²SCAN and HSE06 on the channel's crystal in our DFT code (4 atoms): 11 s on 16 vCPUs (Intel Xeon).", "melt, quench and vibrations of the glass with PET-MAD, 6 runs (108 atoms): 2,392 to 3,002 s each on 4 vCPUs (AMD EPYC).", "r²SCAN relaxation of the glass in our DFT code, 6 runs (108 atoms): 88 to 420 s each on 16 vCPUs (AMD EPYC, Intel Xeon).", "levels of the glass in our DFT code, once with HSE06 and twice with dielectric-dependent PBE0, 6 runs (108 atoms): 273 to 500 s each on 16 vCPUs (AMD EPYC, Intel Xeon).", "melt and quench of the insulator on the channel with PET-MAD, 10 runs (294 atoms): 1,045 to 2,207 s each on 16 vCPUs (AMD EPYC).", "r²SCAN relaxation of the stack in our DFT code, 10 runs (384 atoms): 454 to 1,208 s each on 16 vCPUs (AMD EPYC, Intel Xeon)."]}